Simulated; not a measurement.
{"formula": "MoSi", "space_group": "P4/nmm", "property": "plasma frequency and Fermi velocity", "method": {"name": "r²SCAN", "program": "The DFT code and BoltzTraP2 26.3.1", "known_error": "In our tests on 28 metals, its plasma frequencies missed the measured ones by 13% in the median and were mostly too high, most of all in the magnets Fe and FeSn, at 1.7 and 2.6 times the measured."}, "notes": ["BoltzTraP2 interpolated the bands from 792 irreducible k-points. The sums over the Fermi surface are at 300 K, without spin–orbit coupling. The plasma frequency is Drude's, unscreened. All electrons are taken to have one mean free path λ, which isn't calculated. Correlations that make electrons heavier are left out."], "values": {"plasma_frequency_eV": 3.82, "rms_fermi_velocity_1e5_m_per_s": 5.23, "resistivity_times_mean_free_path_1e-16_ohm_m2": 18.3, "lowest_plasma_frequency_eV": 3.46, "highest_plasma_frequency_eV": 4.0, "resistivity_times_mean_free_path_along_best_axis_1e-16_ohm_m2": 16.9, "resistivity_times_mean_free_path_along_worst_axis_1e-16_ohm_m2": 21.9}, "structure": {"origin_choice": 2, "cell": {"a": 3.181, "c": 5.503}, "sites": [["Mo", "2c", 0.25, 0.25, 0.1478], ["Si", "2c", 0.25, 0.25, 0.6251]], "relaxed_in": "r²SCAN", "starting_structure": "a calculated one from the Alexandria database"}, "ground_state": {"method": "r²SCAN", "program": "dft", "energy_above_hull_meV_per_atom": 57, "magnetic_order": "none"}, "notes_on_the_results": {"notes": ["The plasma frequency is 4.00 eV in the ab plane and 3.46 along c, with a root mean square of 3.82. On their own k-mesh, these sums have 0.28 states per eV and atom at the Fermi level.", "The resistivity times λ is 16.9 × 10⁻¹⁶ Ω m² in the ab plane and 21.9 along c, with a harmonic mean of 18.3."]}, "run_times": {"this_property": ["r²SCAN single point with band energies, 5 runs (4 atoms, 720 k-points): from 6 s (bands at 135 k-points) to 10 s (bands at 320 k-points) on 4 vCPUs (AMD EPYC), summing to 43 s.", "BoltzTraP2, band interpolation and Boltzmann transport, 3 runs (4 atoms): from 6 s (4 bands, 135 irreducible k-points) to 9 s (4 bands, 792 irreducible k-points) on 4 vCPUs (Intel Xeon), summing to 21 s.", "Together these used 4.3 vCPU-minutes."]}}